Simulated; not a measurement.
{"formula": "Fe8N", "space_group": "I4/mmm", "property": "Raman spectrum", "method": {"name": "harmonic modes at Γ, from force constants by displacements in r²SCAN", "program": "The DFT code, with our own scripts for the modes and their symmetries", "known_error": "In our tests on 8 metals, half of 23 measured Raman lines were met within 2.1%, but three were 13 to 15% off."}, "notes": ["Only a few kinds of bond are examined in naming a mode's motion, so it may also stretch others.", "The lines' areas aren't calculated.", "Scattering by magnons is left out.", "The k-points can move a metal's low modes far: in our tests a denser mesh raised one by half in one metal, and made a large imaginary one real in another.", "The remaining notes are on the crystal's structure and ground state.", "r²SCAN can give a metal moments that are too large, or that the real one lacks, and can choose the wrong order."], "caution": "Some of these results are doubtful; see the notes after them.", "structure": {"cell": {"a": 5.72, "c": 6.173}, "sites": [["Fe", "4d", 0, 0.5, 0.25], ["Fe", "4e", 0, 0, 0.2985], ["Fe", "8h", 0.2409, 0.2409, 0], ["N", "2a", 0, 0, 0]], "relaxed_in": "r²SCAN", "starting_structure": "a calculated one from the Materials Project"}, "values": {"lines_allowed_by_symmetry": 8, "strongest_line_cm-1": null, "strongest_line_percent_of_area": null, "strongest_line_efficiency_1e-9_per_cm_per_sr": null, "total_efficiency_1e-9_per_cm_per_sr": null, "lines": [{"frequency_cm-1": 131, "symmetry": "Eg", "kinetic_energy_and_motion": "Fe 100%; turns Fe₆N groups"}, {"frequency_cm-1": 163, "symmetry": "B1g", "kinetic_energy_and_motion": "Fe 100%"}, {"frequency_cm-1": 218, "symmetry": "Eg", "kinetic_energy_and_motion": "Fe 100%"}, {"frequency_cm-1": 245, "symmetry": "A1g", "kinetic_energy_and_motion": "Fe 100%; stretches Fe–N antisymmetrically"}, {"frequency_cm-1": 263, "symmetry": "B2g", "kinetic_energy_and_motion": "Fe 100%; stretches Fe–N antisymmetrically"}, {"frequency_cm-1": 269, "symmetry": "Eg", "kinetic_energy_and_motion": "Fe 100%; bends Fe₆N groups"}, {"frequency_cm-1": 274, "symmetry": "B1g", "kinetic_energy_and_motion": "Fe 100%; bends Fe₆N groups"}, {"frequency_cm-1": 395, "symmetry": "A1g", "kinetic_energy_and_motion": "Fe 100%; stretches Fe–N symmetrically"}], "optical_modes_by_where_symmetry_allows_them": {"Raman": "2A1g + 2B1g + B2g + 3Eg", "infrared": "3A2u + 4Eu", "neither Raman nor infrared": "A2g + B1u"}}, "ground_state": {"method": "r²SCAN", "program": "dft", "energy_above_hull_meV_per_atom": 0, "magnetic_order": "ferromagnetic"}, "notes_on_the_results": {"notes": ["In r²SCAN the crystal has no gap, so any laser would be in resonance.", "A separate calculation of its harmonic spectrum, by frozen waves, found no imaginary mode at its own wavevectors."]}, "run_times": {"this_property": ["r²SCAN finite-difference Γ-point phonons with their ground state (9 atoms, 864 k-points, spin-polarised): 8.7 min on 16 vCPUs (AMD EPYC)."]}}